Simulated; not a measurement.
{"formula": "Ce3NiSi3", "space_group": "Imm2", "property": "magnetic ground state among collinear orders", "method": {"name": "r²SCAN", "program": "dft", "known_error": "On compounds of Ce, Yb and the actinides in our tests, it told rightly whether a magnet has a net moment or is an antiferromagnet in 29 of 41, and gave moments to 30 of 43 that have no magnetic order. Its competing phases and elements may have used any of our builds. Put on one zero, their energies agreed within 0.13 meV per atom in nine of ten, but about one magnetic run in fifty ended in another state."}, "notes": ["The moments are spins alone, and a site's is that within a sphere whose radius is about 0.4 of its atom's shortest bond.", "A label such as Ce1 counts that element's sites, in the structure's order.", "The polarisation is averaged over about 0.1 eV.", "Moments that are too large can reverse the polarisation's sign, as they do in iron.", "r²SCAN leaves the 4f electron of trivalent Ce at the Fermi level, which can make an insulator a metal. A partly filled 4f shell has several states in r²SCAN, and a calculation can end in one that is up to 0.1 eV per atom above the lowest.", "In our tests r²SCAN made most magnetic metals' net moments too large, a few by over half. A weak moment can be several times too large, and even a large one may not be real.", "The moment on Ce is the spin alone, without the orbital moment, which opposes the spin and is usually larger."], "caution": "Some of these results are doubtful; see the notes after them.", "structure": {"cell": {"a": 4.024, "b": 4.261, "c": 17.99}, "sites": [["Ce", "2a", 0, 0, 0], ["Ce", "2a", 0, 0, 0.3674], ["Ce", "2b", 0, 0.5, 0.6792], ["Ni", "2b", 0, 0.5, 0.1141], ["Si", "2a", 0, 0, 0.5489], ["Si", "2a", 0, 0, 0.818], ["Si", "2b", 0, 0.5, 0.2389]], "relaxed_in": "r²SCAN", "starting_structure": "a calculated one from the Alexandria database"}, "values": {"magnetic_order": "ferromagnetic", "kind_of_order_is_decided_in_this_method": false, "net_moment_μB_per_formula_unit": 3.56, "magnetisation_T": 0.27, "site_moments_μB": {"Ce1": 0.94, "Ce2": 1.04, "Ce3": 0.8, "Ni": -0.17, "Si1": -0.04}, "spin_polarisation_at_fermi_level_percent": 64, "list_of_orders": [{"order": "parallel spins", "energy_meV_per_magnetic_atom": 0}, {"order": "spins opposed in none of the Ce1–Ce2 pairs at 3.78 Å, none of the Ce1–Ce3 pairs at 3.80 Å, all of the Ce2–Ce3 pairs at 3.94 Å and all of the Ce1–Ni pairs at 2.96 Å", "energy_meV_per_magnetic_atom": 0.2}, {"order": "spins opposed in none of the Ce1–Ce2 pairs at 3.78 Å, all of the Ce1–Ce3 pairs at 3.80 Å and all of the Ce2–Ce3 pairs at 3.94 Å (0.1 μB on Ni)", "energy_meV_per_magnetic_atom": 2.1}]}, "ground_state": {"method": "r²SCAN", "program": "dft", "energy_above_hull_meV_per_atom": 19}, "notes_on_the_results": {"notes": ["By their coarse meshes of k-points, the list's energies can be several meV off.", "Learned potentials relaxed some other structures of this formula and put them higher, and DFT didn't calculate them, so one may still be lower.", "The magnetic order is undecided, since the lowest states are too close to rank with confidence. One of them has opposed spins and no net moment, and the values are for another.", "No state is clearly lower than this one, of those found from 35 collinear starts. The list's distances and energies, per Ce, are from rougher runs with fewer k-points, on the structure relaxed from parallel spins. With the two compared states relaxed and with the full k-points, the best other state lies 0.1 meV per Ce lower. That is so slight that parallel spins are shown by convention. The list leaves out further states, from +2.3 up."]}}